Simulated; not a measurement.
{"formula": "MgZr4O9", "space_group": "C2/m", "property": "Bader charges", "method": {"name": "r²SCAN, with Bader's analysis of the density", "program": "our DFT code", "known_error": "In our tests on over 100 crystals, our DFT code's and VASP's mean charges of an element differed by 0.01 e in the median, and by about 0.3 e at most, in perchlorates, where our DFT code's match a calculation with all the electrons."}, "notes": ["Sites are numbered by element in the order of the structure's list, and are given only where an element's atoms differ by 0.05 e or more.", "A Bader charge is not an oxidation state: in a salt it's usually smaller, and in an alloy it also counts how the atoms share the space.", "Our own script averages the atoms' charges, and gives any maximum of the density on a bond between two like atoms of a non-metal or metalloid to those atoms.", "The remaining notes are on the crystal's structure and ground state.", "The gap in r²SCAN is typically 20 to 30% too narrow, by our tests."], "values": {"mean_charges_e": {"Mg": 1.75, "Zr": 2.67, "O": -1.38}, "charges_of_unlike_sites_e": {"O1": -1.52, "O2": -1.43, "O3": -1.37, "O4": -1.31, "O5": -1.37, "O6": -1.31, "O7": -1.37, "O8": -1.33, "O9": -1.42}, "mean_basin_volumes_Å3": {"Mg": 5.4, "Zr": 10.0, "O": 13.3}}, "structure": {"cell": {"a": 32.286, "b": 3.423, "c": 5.978, "beta": 91.38}, "sites": [["Mg", "2a", 0, 0, 0], ["Mg", "2d", 0, 0.5, 0.5], ["Zr", "4i", 0.0793, 0, 0.679], ["Zr", "4i", 0.1874, 0, 0.3978], ["Zr", "4i", 0.2937, 0, 0.1156], ["Zr", "4i", 0.4003, 0, 0.8212], ["O", "4i", 0.0169, 0, 0.7016], ["O", "4i", 0.0653, 0, 0.0602], ["O", "4i", 0.1226, 0, 0.3966], ["O", "4i", 0.179, 0, 0.7609], ["O", "4i", 0.2289, 0, 0.1201], ["O", "4i", 0.2857, 0, 0.4776], ["O", "4i", 0.3349, 0, 0.8364], ["O", "4i", 0.3946, 0, 0.1773], ["O", "4i", 0.4391, 0, 0.5491]], "relaxed_in": "r²SCAN", "starting_structure": "a calculated one from the Alexandria database"}, "ground_state": {"method": "r²SCAN", "program": "our DFT code", "energy_above_hull_meV_per_atom": 64, "magnetic_order": "none"}, "run_times": {"this_property": ["Our DFT code, r²SCAN single point with Bader charges (28 atoms, 144 k-points): 15 s on 16 vCPUs (AMD EPYC)."]}}